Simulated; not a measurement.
{"formula": "Ag2Mo2O7", "space_group": "P-1", "property": "point defect", "of": {"defect": "Fe on Mo's site", "site": ["Mo", "2i", 0.3293, 0.3247, 0.7472]}, "method": {"name": "HSE06 supercell at one k-point, with the atoms held where r²SCAN left them after a search in PBEsol, and corrected for its size", "program": "VASP 6.6.1, with our DFT code for the band gap and the permittivities, and pydefect 0.10.1 for the correction", "known_error": "Twelve levels of V to Ni in five semiconductors, none an oxide or halide, lay 0.2 eV too near the valence band on average and up to 0.75."}, "notes": ["The remaining notes are on the crystal's structure and ground state.", "r²SCAN puts Cu's and Ag's filled d levels too high, so such a compound's gap is typically 0.8 to 1.5 eV too narrow, and can close."], "caution": "Some of these results are doubtful; see the notes after them.", "structure": {"cell": {"a": 6.07, "b": 7.523, "c": 7.672, "alpha": 111.51, "beta": 92.5, "gamma": 113.14}, "sites": [["Ag", "2i", 0.2061, 0.2135, 0.2255], ["Ag", "2i", 0.2266, 0.7286, 0.5428], ["Mo", "2i", 0.2408, 0.7295, 0.0433], ["Mo", "2i", 0.3293, 0.3247, 0.7472], ["O", "2i", 0.075, 0.3789, 0.8928], ["O", "2i", 0.1388, 0.7502, 0.8383], ["O", "2i", 0.1669, 0.0537, 0.6667], ["O", "2i", 0.2501, 0.3902, 0.5647], ["O", "2i", 0.3571, 0.6409, 0.2682], ["O", "2i", 0.374, 0.9904, 0.2174], ["O", "2i", 0.4955, 0.3347, 0.0329]], "relaxed_in": "r²SCAN", "starting_structure": "a measured one from the Crystallography Open Database"}, "values": {"stable_charges": null, "transition_levels": null}, "ground_state": {"method": "r²SCAN", "program": "our DFT code", "energy_above_hull_meV_per_atom": 0, "magnetic_order": "none"}, "notes_on_the_results": {"notes": ["Charges from +2 to −4 were calculated, in a supercell of 88 atoms whose images lie 10.0 Å apart. There, at one mean-value k-point, away from Γ, VASP relaxed 37 defect structures with PBEsol, and then, with r²SCAN, the best at each charge that the defect held. A relaxation stops, often at its first step in the second functional, once it is predicted to gain under 4 meV more in the first or 8 meV in the second, and that gain is counted. One that runs out of steps may have up to 50 meV left. The size correction (after Kumagai and Oba) uses a static permittivity of 10 to 24 by axis. Of two sites it is on the one that is lowest at a charge of −4, by 0.05 eV in PBEsol. Its other charges were started only there, and on another site its levels may differ.", "VASP then ran HSE06 on seven of the defect's structures and on the perfect cell, with the atoms held. Those are the states that were stable in r²SCAN or might become so, with any other spin that lay lowest in PBEsol but that neither of the two could hold, and the hybrid hasn't tested any other charge. The valence-band top is the perfect cell's highest level, moved by r²SCAN's step from its k-point to the true top, and the gap of 3.1 eV is HSE06's by our DFT code.", "Its levels in HSE06 aren't settled, since not every run finished soundly.", "Counting from the valence-band top, the study from r²SCAN's energies, in the same gap, has (+1/−1) at 0.40 eV; (−1/−2) at 2.07 eV; (−2/−3) at 2.45 eV.", "These further numbers aren't settled. By HSE06's own states, at −1, −2, −3 and −4, (−1/−2) lies 1.49 eV above the valence-band top, and (−2/−3) lies 1.06 eV below the conduction-band bottom.", "Another form of this crystal is 2 meV per atom lower, so this one may be unstable to a distortion that this supercell can't hold."]}, "run_times": {"this_property": ["Our DFT code, r²SCAN single point (22 atoms, 36 k-points): 15 s on 4 vCPUs (AMD EPYC).", "Our DFT code, HSE06 single point with band energies (22 atoms, 36 k-points, bands at 2 k-points): 2.8 min on 16 vCPUs (AMD EPYC).", "Our DFT code, r²SCAN single point with band energies (22 atoms, 64 k-points, bands at 4 k-points): 10 s on 16 vCPUs (AMD EPYC).", "Our DFT code, r²SCAN DFPT Γ-point phonons, permittivity and Born charges with their ground state (22 atoms, 64 k-points, further k-points of its own for the field's response): 92 s on 16 vCPUs (AMD EPYC).", "pydefect, finite-size charge corrections, 46 runs: 2 to 4 s each on 4 vCPUs, summing to 1.9 min.", "Its runs, timed or not, include those on the perfect crystal, and the semilocal search for the defect's structures."]}}